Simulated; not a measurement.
{"title": "On YF₃(010), one Y atom takes 1 C₂H₅ in exchange for the surface's halide", "sort": "ligand exchange", "process": "A model of a step in thermal atomic layer etching. Materials and reagents are varied systematically, so this pair needn't be a known or workable etch.", "surface": "YF₃(010). The reacting atom is one of the top Y atoms, chosen for its low coordination. It starts with 8 F as neighbours, of which no F is terminal.", "notation": "Each energy is that of its equation's right side less the left, so it's negative where energy is released. What isn't in square brackets is a gas.", "series": [{"series": "On fluorides and fluorinated surfaces, a metal atom takes 1 C₂H₅ in exchange for the surface's halide", "what_changes": "the surface", "here": "YF₃(010)"}, {"series": "On YF₃(010), one Y atom takes 1 of an anionic ligand in exchange for the surface's halide", "what_changes": "the ligand", "here": "C₂H₅"}, {"series": "On YF₃(010), one Y atom takes one C₂H₅ after another", "what_changes": "their number", "here": 1}], "method": {"slab": "The slab was cut from the crystal, at r²SCAN+rVV10's lattice, as a stoichiometric and nonpolar one whose ending the learned potential PET-MAD chose. Both its sides were relaxed in r²SCAN+rVV10 before its lowest atoms were held. For this record DFT relaxed all but the 36 held atoms of the slab's 144 (Y₃₆F₁₀₈), in a periodic cell of 13.02 by 13.46 Å at 71° (1.66 nm²) that is 30 Å high.", "dft": "Plane-wave PAW DFT in our DFT code, with a cutoff of 570 eV (around which the plane waves fade out), the Γ point alone, Gaussian smearing of 0.02 eV and a dipole correction. Each gas is one molecule in a box, at the same cutoff. Structures were converged on r²SCAN+rVV10's own forces, to 0.03 eV/Å unless a doubt says otherwise, by our optimiser, in which a learned potential only chooses the next point. Each energy is then a single point with a search for lower electronic states, magnetic ones included. The values in HSE06-D3(BJ), rev-vdW-DF2, RPBE and ωB97M-V are such single points on r²SCAN+rVV10's structures, and not those methods' own minima or saddles. RPBE has no dispersion term, so can put a state that dispersion binds, as it does a large adsorbed molecule, far too high.", "search": "Each changed surface was searched with the potential PET-MAD-S 1.6, learned from r²SCAN without spin, with D3(BJ) added, in 144 to 480 relaxations from random starts, short hot dynamics, ligands placed anew and hops of anions. Only forms in which every ligand is whole and bonded to the reacting atom, and no other metal atom has moved by over 1.6 Å, were counted. Those counts include a deeper search, from new starts and with more moves of anions, for the surface without its Y atom and 3 F. The vacancy was also searched without the limit on moves, which gained 0.1 eV at most. Molecules' shapes and spins were searched with the learned potential OrbMol-v2. DFT relaxed the lowest one or few of each, and its own lowest is given. A lower form may exist.", "crystal": "The bulk crystal is YF₃ in the space group Pnma, relaxed in r²SCAN+rVV10, with a 4×3×5 mesh of k-points."}, "known_errors": ["This sort missed our check against the temperatures at which chlorosilanes and TiCl₄ begin to etch fluoride powders, which tests only an order. Over 17 cases, the energy of an atom's whole removal from one flat face in r²SCAN+rVV10 put 28 of 38 like pairs (74%) in the measured order, where the mark was 75% and chance gives 50%. Those cases rest on seven slabs, and no other ligand or sort of surface was tested.", "A search with twice the effort and another seed led DFT to a form of one of the changed surfaces over 0.1 eV lower in 11 of 46 repeated cases (by up to 1.33 eV). Those repeats were made without any deeper search. On halides, slabs with 1.5 to 2.1 times the atoms changed 12 cases' energies by 0.076 eV on average (2.1% of their mean size), and by at most 0.22. VASP, on the same structures and where it found the same total moments, changed 26 cases' energies by 0.035 eV on average (1.3% of their mean size), and by at most 0.18. A finer k-mesh changed 24 cases' energies by 0.007 eV on average (0.2% of their mean size), and by at most 0.08.", "With two or more ligands on the atom, one search alone can miss a far lower form. ", "Molecules and crystals passed our check of the changes between like cases, against measured or tabulated enthalpies, which include the vibrations that these energies lack. r²SCAN+rVV10's mean errors, with their shares of the enthalpies' mean size, were 0.17 eV (5%) for 19 sublimations of halides, 0.10 eV (9%) for 13 gaseous dimers and adducts, 0.31 eV (33%) for 9 gas reactions that each exchange two to four F for Cl (half of it from InF₃ alone) and 0.33 eV (35%) for 4 reactions that form gaseous acetylacetonates. In the first two groups its values mostly lie above the enthalpies. On r²SCAN+rVV10's structures the four shares were 4, 8, 50 and 52% in HSE06-D3(BJ); 11, 10, 39 and 46% in rev-vdW-DF2; 43, 42, 41 and 53% in RPBE; 4, 5, 35 and 24% in ωB97M-V.", "Energies are electronic ones, extrapolated to no smearing, with no zero-point, thermal or entropy terms and no spin–orbit coupling. They hold for this slab and coverage, and the slab's size wasn't varied for this case.", "These are differences between minima. No barrier was calculated, nor any decomposition of the ligands, and each gas is the one written molecule, though some would condense or form larger ones."], "values": [{"quantity": "energy to take up the last ligand from its acid", "definition": "[the starting surface] + C₂H₆ → [the surface with 1 C₂H₅ on its Y atom and 1 F fewer] + HF", "eV": {"r²SCAN+rVV10": 2.9, "HSE06-D3(BJ)": 2.77, "rev-vdW-DF2": 2.83, "RPBE": 3.16, "ωB97M-V": 2.88}, "agreement": "The 4 methods with dispersion agree on the sign, and span 0.13 eV, or 4% of r²SCAN+rVV10's value. RPBE, without dispersion, has the same sign as r²SCAN+rVV10."}, {"quantity": "energy for the atom to leave with its ligands", "definition": "[the surface with 1 C₂H₅ on its Y atom and 1 F fewer] → [the surface without its Y atom and 3 F] + YF₂(C₂H₅)", "eV": {"r²SCAN+rVV10": 6.35, "HSE06-D3(BJ)": 5.81, "rev-vdW-DF2": 5.41, "RPBE": 3.04, "ωB97M-V": 6.48}, "agreement": "The 4 methods with dispersion agree on the sign, and span 1.07 eV, or 17% of r²SCAN+rVV10's value. RPBE, without dispersion, has the same sign as r²SCAN+rVV10."}, {"quantity": "energy for the atom to leave as its plain halide", "definition": "[the starting surface] → [the surface without its Y atom and 3 F] + YF₃", "eV": {"r²SCAN+rVV10": 6.57, "HSE06-D3(BJ)": 5.97, "rev-vdW-DF2": 5.6, "RPBE": 3.51, "ωB97M-V": 6.66}, "agreement": "The 4 methods with dispersion agree on the sign, and span 1.06 eV, or 16% of r²SCAN+rVV10's value. RPBE, without dispersion, has the same sign as r²SCAN+rVV10."}, {"quantity": "energy of the whole removal from this site", "definition": "[the starting surface] + C₂H₆ → [the surface without its Y atom and 3 F] + YF₂(C₂H₅) + HF", "eV": {"r²SCAN+rVV10": 9.25, "HSE06-D3(BJ)": 8.58, "rev-vdW-DF2": 8.24, "RPBE": 6.2, "ωB97M-V": 9.36}, "agreement": "The 4 methods with dispersion agree on the sign, and span 1.12 eV, or 12% of r²SCAN+rVV10's value. RPBE, without dispersion, has the same sign as r²SCAN+rVV10."}, {"quantity": "energy of the whole removal from the bulk crystal", "definition": "[one Y atom's share of the bulk crystal] + C₂H₆ → YF₂(C₂H₅) + HF", "eV": {"r²SCAN+rVV10": 7.5, "HSE06-D3(BJ)": 7.1, "rev-vdW-DF2": 6.76, "RPBE": 5.31, "ωB97M-V": 7.52}, "agreement": "The 4 methods with dispersion agree on the sign, and span 0.76 eV, or 10% of r²SCAN+rVV10's value. RPBE, without dispersion, has the same sign as r²SCAN+rVV10."}], "states": {"about": "All of these are r²SCAN+rVV10's, unless a key names another method. An atom's number is its place in the cell, and a bonded neighbour is any atom within about 1.3 times the sum of the covalent radii. A slab's gap and edges are those of the whole thin slab at its k-points, surface states and underside included, so they aren't the material's own. Where a molecule has no bound empty level, its LUMO is a state of its box. The dipole is the whole cell's, and is positive where its positive end is on top. Numbers differ from state to state. Positions are those of the reacting atom, its ligands and their bonded neighbours, or of the atoms around a vacancy, with the vacuum along +z.", "each": [{"state": "the starting surface", "formula": "Y₃₆F₁₀₈", "bonded_neighbours_Å": {"Y27": "8 F at 2.22 to 2.46"}, "bonds_that_tie_it_to_the_surface_Å": {"Y27": [2.22, 2.22, 2.26, 2.27, 2.28, 2.32, 2.39, 2.46]}, "bader_charges_e": {"Y27": 2.43}, "gap_eV": {"r²SCAN+rVV10": 7.86, "HSE06-D3(BJ)": 9.2}, "band_edges_from_the_vacuum_eV": {"r²SCAN+rVV10": {"highest_filled": -9.48, "lowest_empty": -1.62}, "HSE06-D3(BJ)": {"highest_filled": -10.58, "lowest_empty": -1.39}}, "dipole_e_Å": 0.01, "positions_Å": "Y27 10.50 5.57 14.11; F57 12.57 6.51 14.15; F61 10.30 7.43 12.80; F67 8.23 6.51 14.16; F95 11.31 3.32 14.16; F101 11.38 5.33 11.98; F102 9.23 4.24 12.80; F124 10.25 7.39 15.37; F128 9.29 4.20 15.37"}, {"state": "the surface with 1 C₂H₅ on its Y atom and 1 F fewer", "formula": "Y₃₆C₂H₅F₁₀₇", "other_starts_relaxed_by_dft_lie_higher_by_eV": [0.04, 0.04, 0.07], "bonded_neighbours_Å": {"Y27": "F124 2.24, F102 2.24, F57 2.29, F61 2.31, F101 2.34, F95 2.38, F67 2.48, H150 2.40, C144 2.54, C145 2.87"}, "bonds_that_tie_it_to_the_surface_Å": {"Y27": [2.24, 2.24, 2.29, 2.31, 2.34, 2.38, 2.48]}, "ligands'_bonds_to_metal_atoms_Å": ["C₂H₅: C144–Y27 2.54, C144–Y28 2.59"], "rise_from_its_starting_place_Å": 0.02, "bader_charges_e": {"Y27": 2.35, "C144": -0.49, "sum over the ligands": -0.63}, "gap_eV": {"r²SCAN+rVV10": 4.69, "HSE06-D3(BJ)": 5.5}, "band_edges_from_the_vacuum_eV": {"r²SCAN+rVV10": {"highest_filled": -6.16, "lowest_empty": -1.47}, "HSE06-D3(BJ)": {"highest_filled": -6.74, "lowest_empty": -1.24}}, "dipole_e_Å": 0.15, "positions_Å": "Y27 10.50 5.55 14.14; Y28 9.05 2.40 14.10; F57 12.58 6.51 14.17; F61 10.31 7.42 12.81; F67 8.21 6.52 14.14; F95 11.30 3.31 14.12; F101 11.37 5.32 11.98; F102 9.22 4.26 12.83; F124 10.23 7.40 15.38; C144 9.30 4.21 15.94; C145 10.58 4.40 16.77; H146 8.76 3.36 16.40; H147 8.61 5.05 16.14; H148 11.12 3.46 16.86; H149 10.40 4.80 17.77; H150 11.33 5.11 16.35"}, {"state": "C₂H₆", "formula": "C₂H₆", "bonded_neighbours_Å": {"H1": "C2 1.09"}, "bader_charges_e": {"H1": -0.02, "C2": 0.06}}, {"state": "HF", "formula": "HF", "bonded_neighbours_Å": {"H1": "F2 0.92"}, "bader_charges_e": {"H1": 0.72, "F2": -0.72}}, {"state": "the surface without its Y atom and 3 F", "formula": "Y₃₅F₁₀₅", "other_starts_relaxed_by_dft_lie_higher_by_eV": [0.08, 0.15], "bonded_neighbours_Å": {"F100": "Y27 2.15, Y29 2.22", "F60": "Y11 2.14, Y12 2.28", "F99": "Y12 2.16, Y26 2.18", "F124": "Y11 2.20, Y30 2.24", "F93": "Y25 2.17, Y27 2.21", "Y27": "F100 2.15, F96 2.20, F93 2.21, F103 2.22, F107 2.28, F125 2.28, F102 2.41", "Y11": "F60 2.14, F124 2.20, F70 2.23, F121 2.24, F64 2.25, F66 2.28, F57 2.48", "F56": "Y8 2.17, Y34 2.24"}, "gap_eV": {"r²SCAN+rVV10": 7.24, "HSE06-D3(BJ)": 8.47}, "dipole_e_Å": 0.33, "positions_Å": "Y11 9.01 8.77 13.99; Y27 9.16 2.35 14.03; F56 13.67 7.05 15.16; F60 10.40 7.58 12.88; F93 11.24 2.96 14.44; F99 11.41 5.34 11.85; F100 9.31 4.11 12.81; F124 8.19 6.81 14.54"}, {"state": "YF₂(C₂H₅)", "formula": "YC₂H₅F₂", "other_starts_relaxed_by_dft_lie_higher_by_eV": [0.0], "bonded_neighbours_Å": {"Y1": "F3 2.00, F2 2.00, H8 2.31, C4 2.32, C5 2.71"}, "bader_charges_e": {"Y1": 2.17, "F2": -0.78, "F3": -0.78, "C4": -0.43}, "homo_lumo_gap_eV": {"r²SCAN+rVV10": 3.39, "HSE06-D3(BJ)": 3.93}, "positions_Å": "Y1 7.14 9.34 8.00; F2 6.19 9.48 6.25; F3 6.82 10.67 9.46; C4 7.59 7.17 8.71; C5 9.06 7.48 8.46; H6 7.23 6.38 8.04; H7 7.41 6.87 9.74; H8 9.26 8.44 7.87; H9 9.59 6.75 7.84; H10 9.63 7.63 9.37"}, {"state": "YF₃", "formula": "YF₃", "bonded_neighbours_Å": {"Y1": "F2 1.99, F4 1.99, F3 1.99"}, "bader_charges_e": {"Y1": 2.32, "F4": -0.77}}]}, "run_times": ["r²SCAN+rVV10 relaxation in our DFT code, with the learned potential PET-MAD choosing the steps, 11 runs (140 to 150 atoms): 48 to 153 s each on 16 vCPUs (AMD EPYC, Intel Xeon).", "r²SCAN+rVV10 single point in our DFT code, with a search for lower electronic states, 11 runs (140 to 150 atoms): 97 to 322 s each on 16 vCPUs (AMD EPYC, Intel Xeon, Intel Xeon 6975P-C).", "search for low forms with the learned potential PET-MAD and D3(BJ), 5 runs (140 to 150 atoms): 1,370 to 5,103 s each on 16 vCPUs (AMD EPYC).", "search for low forms with the learned potential PET-MAD and D3(BJ) (144 atoms): 2,673 s on 32 vCPUs (AMD EPYC).", "rev-vdW-DF2 single point in our DFT code, with a search for lower electronic states, 4 runs (140 to 150 atoms): 47 to 114 s each on 16 vCPUs (AMD EPYC, Intel Xeon).", "RPBE single point in our DFT code, with a search for lower electronic states, 4 runs (140 to 150 atoms): 35 to 115 s each on 16 vCPUs (AMD EPYC, Intel Xeon).", "HSE06-D3(BJ) single point in our DFT code, with a search for lower electronic states, 2 runs (140 to 144 atoms): 19 to 22 s each on one H200.", "ωB97M-V single point in our DFT code, with a search for lower electronic states, 2 runs (140 to 144 atoms): 54 s each on one H200.", "HSE06-D3(BJ) single point in our DFT code, with a search for lower electronic states (150 atoms): 1,093 s on 16 vCPUs (Intel Xeon).", "a run of our DFT code that needed more memory (150 atoms): 746 s on 16 vCPUs (AMD EPYC).", "ωB97M-V single point in our DFT code, with a search for lower electronic states, 2 runs (140 to 150 atoms): 56 to 106 s each on one H100.", "search for a molecule's low forms with the learned potential OrbMol-v2, 4 runs (2 to 10 atoms): 11 to 39 s each on 8 vCPUs (AMD EPYC, Intel Xeon).", "r²SCAN+rVV10 relaxation of a molecule in our DFT code, with the learned potential OrbMol-v2 choosing the steps, 5 runs (2 to 10 atoms): 12 to 45 s each on 16 vCPUs (AMD EPYC, Intel Xeon).", "r²SCAN+rVV10 single point of a molecule in our DFT code, with a search for lower electronic states, 5 runs (2 to 10 atoms): 32 to 111 s each on 8 vCPUs (AMD EPYC, Intel Xeon).", "rev-vdW-DF2 single point of a molecule in our DFT code, with a search for lower electronic states, 4 runs (2 to 10 atoms): 18 to 54 s each on 8 vCPUs (AMD EPYC, Intel Xeon).", "RPBE single point of a molecule in our DFT code, with a search for lower electronic states, 4 runs (2 to 10 atoms): 9 to 27 s each on 8 vCPUs (AMD EPYC, Intel Xeon).", "HSE06-D3(BJ) single point of a molecule in our DFT code, with a search for lower electronic states, 3 runs (2 to 8 atoms): 19 to 25 s each on 8 vCPUs (AMD EPYC).", "ωB97M-V single point of a molecule in our DFT code, with a search for lower electronic states, 3 runs (2 to 8 atoms): 65 to 103 s each on 8 vCPUs (AMD EPYC).", "HSE06-D3(BJ) single point in our DFT code, with a search for lower electronic states (140 atoms): 21 s on one H100.", "HSE06-D3(BJ) single point of a molecule in our DFT code, with a search for lower electronic states (10 atoms): 30 s on 16 vCPUs (AMD EPYC).", "ωB97M-V single point of a molecule in our DFT code, with a search for lower electronic states (10 atoms): 243 s on 16 vCPUs (Intel Xeon).", "r²SCAN+rVV10 single point of the bulk crystal in our DFT code, with a search for lower electronic states (16 atoms): 11 s on 16 vCPUs (AMD EPYC).", "rev-vdW-DF2 single point of the bulk crystal in our DFT code, with a search for lower electronic states (16 atoms): 7 s on 16 vCPUs (AMD EPYC).", "RPBE single point of the bulk crystal in our DFT code, with a search for lower electronic states (16 atoms): 6 s on 16 vCPUs (AMD EPYC).", "HSE06-D3(BJ) single point of the bulk crystal in our DFT code, with a search for lower electronic states (16 atoms): 19 s on one H100.", "ωB97M-V single point of the bulk crystal in our DFT code, with a search for lower electronic states (16 atoms): 21 s on one H100."]}